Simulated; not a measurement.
{"formula": "Gd3Mg2Sb3O14", "space_group": "R-3m", "property": "Mössbauer parameters", "of": {"nucleus": "155Gd"}, "method": {"name": "r²SCAN", "program": "dft", "known_error": "In our tests its isomer shifts missed 17 measured ones by 0.02 mm/s on average, of a range of 0.7."}, "notes": ["The parameters are for atoms at rest. Velocities are for the γ ray of 86.5 keV. The coupling is eQVzz, for the ground level's tabulated quadrupole moment Q of +1270 mb (Stone, IAEA, INDC(NDS)-0833, 2021).", "The isomer shift is against a source in SmPd₃, from the density at the nucleus by a straight line that is fitted to the measured shifts of 17 sites. Thirteen of those sites are in closely related silicides, and none is in an oxide. In our tests on three metals, Vzz was 0.4 to 1.6 times the measured one.", "Spin–orbit coupling is left out, which can move the gradients at and beside Gd and Sb. In our tests it moved some heavy elements' by next to nothing, and Bi's in Bi₂Se₃ by over half.", "The gradients are those of the magnetic state, whose order, uneven filling of the orbitals or slight distortion can give a site a gradient or an asymmetry that the structure's symmetry forbids.", "The remaining notes are on the crystal's structure and ground state.", "The gap in r²SCAN is typically 20 to 30% too narrow, by our tests.", "r²SCAN can choose the wrong magnetic order, or give one to a crystal that really has none."], "caution": "The crystal's structure or ground state is in some doubt; see the notes after the results.", "structure": {"cell": {"a": 7.359, "c": 17.374}, "sites": [["Gd", "9d", 0.5, 0, 0.5], ["Mg", "3a", 0, 0, 0], ["Mg", "3b", 0, 0, 0.5], ["Sb", "9e", 0.5, 0, 0], ["O", "6c", 0, 0, 0.1152], ["O", "18h", 0.1352, 0.8648, 0.6886], ["O", "18h", 0.145, 0.855, 0.4436]], "relaxed_in": "r²SCAN", "starting_structure": "a guess, made by putting other elements into another crystal's structure, and relaxing or resizing it with learned potentials"}, "values": {"sites": {"Gd": {"isomer_shift_mm_per_s": 0.57, "quadrupole_coupling_mm_per_s": -6.45, "Vzz_1e21_V_per_m2": -14.7, "asymmetry": 0.69, "Vzz_axis": "towards a neighbouring O"}}}, "ground_state": {"method": "r²SCAN", "program": "dft", "energy_above_hull_meV_per_atom": 0, "magnetic_order": "ferrimagnetic", "kind_of_order_is_decided_in_this_method": false}, "notes_on_the_results": {"notes": ["No hyperfine field is given, since in our tests at Eu and Gd its contact part was 3 to 8 times the whole measured field.", "The remaining notes are on the crystal's structure and ground state.", "The magnetic order is undecided, since the lowest states are too close to rank with confidence.", "The gap depends on the order: in r²SCAN and on the same k-points, another state, with opposed spins and no net moment, has a gap that is 0.14 eV wider."]}, "run_times": {"this_property": ["r²SCAN single point with electric field gradients (22 atoms, 196 k-points, spin-polarised): 83 s on 16 vCPUs (Intel Xeon)."]}}